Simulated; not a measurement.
{"formula": "C14H19IN2", "space_group": "P-1", "property": "electric field gradients and quadrupole couplings", "method": {"name": "r²SCAN+rVV10", "program": "dft", "known_error": "In our tests on 74 crystals, 83 quadrupole couplings of various elements lay typically 10% from the measured ones, and within 25% four times in five, though small ones can be far off."}, "notes": ["The gradients are for atoms at rest. Vzz is the tensor's principal value of largest size. A coupling is the size of eQVzz/h, for the isotope's tabulated quadrupole moment Q (Stone, IAEA, INDC(NDS)-0833, 2021). A site's number counts its element's sites in the structure's order.", "Spin–orbit coupling is left out, which can move the gradients at and beside I. In our tests it moved some heavy elements' by next to nothing, and Bi's in Bi₂Se₃ by over half.", "Our tests had no ²H, and no ¹⁴N in a molecule. Where water or a CH₃, NH₃ or NH₄ group turns, a measured coupling is an average, and can be far smaller.", "The remaining notes are on the crystal's structure and ground state.", "In a crystal of molecules, the gap in r²SCAN+rVV10 was typically 35 to 45% narrower than by G₀W₀ in our tests.", "With spin–orbit coupling a gap in r²SCAN+rVV10 is usually too narrow, so it needn't be nearer the real one than the gap without."], "structure": {"cell": {"a": 8.172, "b": 9.303, "c": 10.062, "alpha": 86.39, "beta": 84.99, "gamma": 64.24}, "sites": [["C", "2i", 0.0354, 0.1124, 0.1444], ["C", "2i", 0.038, 0.965, 0.1834], ["C", "2i", 0.1233, 0.0523, 0.8037], ["C", "2i", 0.1295, 0.7581, 0.8804], ["C", "2i", 0.1423, 0.6146, 0.4761], ["C", "2i", 0.1818, 0.7507, 0.5169], ["C", "2i", 0.1906, 0.4698, 0.1556], ["C", "2i", 0.2098, 0.131, 0.1271], ["C", "2i", 0.2434, 0.3388, 0.2568], ["C", "2i", 0.2871, 0.9233, 0.8312], ["C", "2i", 0.2905, 0.7757, 0.8692], ["C", "2i", 0.2955, 0.1085, 0.364], ["C", "2i", 0.3196, 0.4753, 0.4311], ["C", "2i", 0.3269, 0.2013, 0.4475], ["H", "2i", 0.0564, 0.8565, 0.5413], ["H", "2i", 0.0489, 0.6544, 0.3956], ["H", "2i", 0.0416, 0.5351, 0.157], ["H", "2i", 0.0768, 0.5744, 0.5602], ["H", "2i", 0.1232, 0.1669, 0.7761], ["H", "2i", 0.133, 0.6423, 0.9084], ["H", "2i", 0.1676, 0.8637, 0.1998], ["H", "2i", 0.2095, 0.2106, 0.0427], ["H", "2i", 0.2589, 0.7822, 0.4354], ["H", "2i", 0.2616, 0.7163, 0.6047], ["H", "2i", 0.2426, 0.4235, 0.0557], ["H", "2i", 0.2461, 0.5534, 0.175], ["H", "2i", 0.3085, -0.0118, 0.375], ["H", "2i", 0.3258, 0.0151, 0.1104], ["H", "2i", 0.3666, 0.1826, 0.5491], ["H", "2i", 0.3957, 0.5141, 0.3537], ["H", "2i", 0.4102, 0.9409, 0.8248], ["H", "2i", 0.4166, 0.6744, 0.8925], ["H", "2i", 0.4037, 0.4253, 0.5158], ["N", "2i", 0.2448, 0.195, 0.2463], ["N", "2i", 0.2948, 0.3431, 0.3792], ["I", "2i", 0.404, 0.3102, 0.7981]], "relaxed_in": "r²SCAN+rVV10", "starting_structure": "a measured one from the Crystallography Open Database"}, "values": {"sites": {"C1": {"Vzz_1e21_V_per_m2": 2.28, "asymmetry": 0.75}, "C2": {"Vzz_1e21_V_per_m2": 2.99, "asymmetry": 0.14}, "C3": {"Vzz_1e21_V_per_m2": 3.07, "asymmetry": 0.09}, "C4": {"Vzz_1e21_V_per_m2": 2.93, "asymmetry": 0.15}, "C5": {"Vzz_1e21_V_per_m2": 0.72, "asymmetry": 0.62}, "C6": {"Vzz_1e21_V_per_m2": 0.82, "asymmetry": 0.22}, "C7": {"Vzz_1e21_V_per_m2": 1.65, "asymmetry": 0.34}, "C8": {"Vzz_1e21_V_per_m2": 4.17, "asymmetry": 0.29}, "C9": {"Vzz_1e21_V_per_m2": -1.73, "asymmetry": 0.16}, "C10": {"Vzz_1e21_V_per_m2": 3.04, "asymmetry": 0.13}, "C11": {"Vzz_1e21_V_per_m2": 3.04, "asymmetry": 0.11}, "C12": {"Vzz_1e21_V_per_m2": -2.48, "asymmetry": 0.48}, "C13": {"Vzz_1e21_V_per_m2": 4.11, "asymmetry": 0.22}, "C14": {"Vzz_1e21_V_per_m2": -2.65, "asymmetry": 0.41}, "H1": {"Vzz_1e21_V_per_m2": 2.84, "asymmetry": 0.03, "isotope": "2H", "quadrupole_coupling_size_MHz": 0.196, "highest_NQR_line_MHz": 0.149}, "H2": {"Vzz_1e21_V_per_m2": 2.73, "asymmetry": 0.03, "isotope": "2H", "quadrupole_coupling_size_MHz": 0.189, "highest_NQR_line_MHz": 0.143}, "H3": {"Vzz_1e21_V_per_m2": 2.62, "asymmetry": 0.04, "isotope": "2H", "quadrupole_coupling_size_MHz": 0.181, "highest_NQR_line_MHz": 0.137}, "H4": {"Vzz_1e21_V_per_m2": 2.74, "asymmetry": 0.03, "isotope": "2H", "quadrupole_coupling_size_MHz": 0.19, "highest_NQR_line_MHz": 0.143}, "H5": {"Vzz_1e21_V_per_m2": 2.84, "asymmetry": 0.05, "isotope": "2H", "quadrupole_coupling_size_MHz": 0.197, "highest_NQR_line_MHz": 0.15}, "H6": {"Vzz_1e21_V_per_m2": 2.87, "asymmetry": 0.07, "isotope": "2H", "quadrupole_coupling_size_MHz": 0.198, "highest_NQR_line_MHz": 0.152}, "H7": {"Vzz_1e21_V_per_m2": 2.77, "asymmetry": 0.07, "isotope": "2H", "quadrupole_coupling_size_MHz": 0.192, "highest_NQR_line_MHz": 0.147}, "H8": {"Vzz_1e21_V_per_m2": 2.64, "asymmetry": 0.08, "isotope": "2H", "quadrupole_coupling_size_MHz": 0.183, "highest_NQR_line_MHz": 0.141}, "H9": {"Vzz_1e21_V_per_m2": 2.77, "asymmetry": 0.04, "isotope": "2H", "quadrupole_coupling_size_MHz": 0.191, "highest_NQR_line_MHz": 0.145}, "H10": {"Vzz_1e21_V_per_m2": 2.77, "asymmetry": 0.02, "isotope": "2H", "quadrupole_coupling_size_MHz": 0.192, "highest_NQR_line_MHz": 0.145}, "H11": {"Vzz_1e21_V_per_m2": 2.58, "asymmetry": 0.05, "isotope": "2H", "quadrupole_coupling_size_MHz": 0.178, "highest_NQR_line_MHz": 0.136}, "H12": {"Vzz_1e21_V_per_m2": 2.75, "asymmetry": 0.05, "isotope": "2H", "quadrupole_coupling_size_MHz": 0.19, "highest_NQR_line_MHz": 0.145}, "H13": {"Vzz_1e21_V_per_m2": 2.94, "asymmetry": 0.11, "isotope": "2H", "quadrupole_coupling_size_MHz": 0.203, "highest_NQR_line_MHz": 0.158}, "H14": {"Vzz_1e21_V_per_m2": 2.54, "asymmetry": 0.07, "isotope": "2H", "quadrupole_coupling_size_MHz": 0.176, "highest_NQR_line_MHz": 0.135}, "H15": {"Vzz_1e21_V_per_m2": 2.78, "asymmetry": 0.09, "isotope": "2H", "quadrupole_coupling_size_MHz": 0.192, "highest_NQR_line_MHz": 0.148}, "H16": {"Vzz_1e21_V_per_m2": 2.54, "asymmetry": 0.08, "isotope": "2H", "quadrupole_coupling_size_MHz": 0.176, "highest_NQR_line_MHz": 0.135}, "H17": {"Vzz_1e21_V_per_m2": 2.91, "asymmetry": 0.05, "isotope": "2H", "quadrupole_coupling_size_MHz": 0.201, "highest_NQR_line_MHz": 0.154}, "H18": {"Vzz_1e21_V_per_m2": 2.89, "asymmetry": 0.06, "isotope": "2H", "quadrupole_coupling_size_MHz": 0.2, "highest_NQR_line_MHz": 0.153}, "H19": {"Vzz_1e21_V_per_m2": 2.61, "asymmetry": 0.1, "isotope": "2H", "quadrupole_coupling_size_MHz": 0.181, "highest_NQR_line_MHz": 0.14}, "N1": {"Vzz_1e21_V_per_m2": -4.57, "asymmetry": 0.13, "isotope": "14N", "quadrupole_coupling_size_MHz": 2.26, "highest_NQR_line_MHz": 1.77}, "N2": {"Vzz_1e21_V_per_m2": -4.44, "asymmetry": 0.15, "isotope": "14N", "quadrupole_coupling_size_MHz": 2.19, "highest_NQR_line_MHz": 1.73}, "I": {"Vzz_1e21_V_per_m2": 3.41, "asymmetry": 0.6, "Vzz_axis": "at 40° to the line to its nearest atom, an H", "isotope": "127I", "quadrupole_coupling_size_MHz": 56.7, "highest_NQR_line_MHz": 16.0}}}, "ground_state": {"method": "r²SCAN+rVV10", "program": "dft", "energy_above_hull_meV_per_atom": 129, "magnetic_order": "none"}, "notes_on_the_results": {"notes": ["By Löwdin's projections, I's p orbital along the axis of Vzz holds 1.89 electrons, and the two across it 1.92 each on average. These counts move charge from anions to cations, so they compare only between sites with like neighbours, and to about 0.03 electron. In our tests an imbalance of under 0.2 electron followed the gradient poorly."]}, "run_times": {"this_property": ["r²SCAN+rVV10 single point with electric field gradients (72 atoms, 60 k-points): 25 s on 16 vCPUs (AMD EPYC).", "r²SCAN+rVV10 single point (72 atoms, 60 k-points): 70 s on 16 vCPUs (Intel Xeon).", "Together these used 25 vCPU-minutes."]}}